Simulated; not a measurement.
{"formula": "C7H6O4N3S2Cl", "space_group": "P1", "property": "Bader charges", "method": {"name": "r²SCAN+rVV10, with Bader's analysis of the density", "program": "our DFT code", "known_error": "In our tests on over 100 crystals, our DFT code's and VASP's mean charges of an element differed by 0.01 e in the median, and by about 0.3 e at most, in perchlorates, where our DFT code's match a calculation with all the electrons."}, "notes": ["Sites are numbered by element in the order of the structure's list, and are given only where an element's atoms differ by 0.05 e or more.", "A Bader charge is not an oxidation state: in a salt it's usually smaller, and in an alloy it also counts how the atoms share the space.", "Our own script averages the atoms' charges, and gives any maximum of the density on a bond between two like atoms of a non-metal or metalloid to those atoms.", "The remaining notes are on the crystal's structure and ground state.", "In a crystal of molecules, the gap in r²SCAN+rVV10 was typically 35 to 45% narrower than by G₀W₀ in our tests."], "values": {"mean_charges_e": {"C": 0.23, "H": 0.32, "O": -1.39, "N": -1.44, "S": 3.23, "Cl": -0.18}, "charges_of_unlike_sites_e": {"C1": 0.09, "C2": 0.05, "C3": -0.13, "C4": 0.46, "C5": 0.06, "C6": -0.16, "C7": 1.26, "H1": 0.48, "H2": 0.5, "H3": 0.49, "H4": 0.14, "H5": 0.18, "H6": 0.15, "N1": -1.44, "N2": -1.35, "N3": -1.52}, "mean_basin_volumes_Å3": {"C": 9.7, "H": 4.2, "O": 17.6, "N": 15.7, "S": 5.5, "Cl": 29.2}}, "structure": {"cell": {"a": 4.83, "b": 6.29, "c": 8.825, "alpha": 74.73, "beta": 84.07, "gamma": 80.82}, "sites": [["C", "1a", 0, 0, 0], ["C", "1a", 0.0694, 0.141, 0.8571], ["C", "1a", 0.1489, 0.7853, 0.0483], ["C", "1a", 0.289, 0.0697, 0.7587], ["C", "1a", 0.3702, 0.7164, 0.9514], ["C", "1a", 0.4387, 0.8566, 0.807], ["C", "1a", 0.5861, 0.1653, 0.5221], ["H", "1a", 0.0386, 0.8126, 0.3957], ["H", "1a", 0.26, 0.3701, 0.5893], ["H", "1a", 0.3742, 0.6904, 0.3608], ["H", "1a", 0.4848, 0.5506, 0.9882], ["H", "1a", 0.6304, 0.3015, 0.4222], ["H", "1a", 0.9589, 0.3083, 0.8228], ["O", "1a", 0.2361, 0.3855, 0.2257], ["O", "1a", 0.5713, 0.6163, 0.6038], ["O", "1a", 0.7652, 0.6024, 0.249], ["O", "1a", 0.9442, 0.6606, 0.7551], ["N", "1a", 0.1648, 0.6782, 0.3699], ["N", "1a", 0.3603, 0.211, 0.6164], ["N", "1a", 0.7545, 0.9785, 0.5402], ["S", "1a", 0.066, 0.5938, 0.2279], ["S", "1a", 0.6905, 0.7585, 0.6763], ["Cl", "1a", 0.7279, 0.1025, 0.1149]], "relaxed_in": "r²SCAN+rVV10", "starting_structure": "a measured one from the Crystallography Open Database"}, "ground_state": {"method": "r²SCAN+rVV10", "program": "our DFT code", "energy_above_hull_meV_per_atom": 282, "magnetic_order": "none"}, "run_times": {"this_property": ["Our DFT code, r²SCAN+rVV10 single point with Bader charges (23 atoms, 160 k-points): 23 s on 16 vCPUs (AMD EPYC)."]}}